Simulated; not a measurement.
{"formula": "Ba2Rh2Ga3", "space_group": "P2_1/c", "property": "electric field gradients and quadrupole couplings", "method": {"name": "r²SCAN", "program": "dft", "known_error": "In our tests on 74 crystals, 83 quadrupole couplings of various elements lay typically 10% from the measured ones, and within 25% four times in five, though small ones can be far off."}, "notes": ["The gradients are for atoms at rest. Vzz is the tensor's principal value of largest size. A coupling is the size of eQVzz/h, for the isotope's tabulated quadrupole moment Q (Stone, IAEA, INDC(NDS)-0833, 2021). A site's number counts its element's sites in the structure's order."], "caution": "Some of these results are doubtful; see the notes after them.", "values": {"sites": {"Ba": {"Vzz_1e21_V_per_m2": -10.1, "asymmetry": 0.49, "isotope": "137Ba", "quadrupole_coupling_size_MHz": 57.6, "highest_NQR_line_MHz": 30.0}, "Rh": {"Vzz_1e21_V_per_m2": 5.46, "asymmetry": 0.88}, "Ga1": {"Vzz_1e21_V_per_m2": -15.7, "asymmetry": 0.23, "Vzz_axis": "towards a neighbouring Rh", "isotope": "69Ga", "quadrupole_coupling_size_MHz": 65.0, "highest_NQR_line_MHz": 32.8}, "Ga2": {"Vzz_1e21_V_per_m2": -12.9, "asymmetry": 0.98, "isotope": "69Ga", "quadrupole_coupling_size_MHz": 53.4, "highest_NQR_line_MHz": 30.7}}}, "structure": {"cell": {"a": 6.663, "b": 6.554, "c": 8.694, "beta": 108.33}, "sites": [["Ba", "4e", 0.211, 0.0956, 0.3916], ["Rh", "4e", 0.3497, 0.6156, 0.5658], ["Ga", "2a", 0, 0, 0], ["Ga", "4e", 0.392, 0.6431, 0.2913]], "relaxed_in": "r²SCAN", "starting_structure": "a calculated one from the Alexandria database"}, "ground_state": {"method": "r²SCAN", "program": "dft", "energy_above_hull_meV_per_atom": 50, "magnetic_order": "none"}, "notes_on_the_results": {"notes": ["By Löwdin's projections, Ga1's p orbital along the axis of Vzz holds 0.75 electrons, and the two across it 0.64 each on average; Ga2's p orbital along the axis of Vzz holds 0.80 electrons, and the two across it 0.63 each on average. These counts move charge from anions to cations, so they compare only between sites with like neighbours, and to about 0.03 electron. In our tests an imbalance of under 0.2 electron followed the gradient poorly.", "At Ba and Rh, a coarser mesh of k-points may change the gradient by up to a quarter, or by 0.04 × 10²¹ V/m² where it is small.", "Where the asymmetry is near 1, Vzz's sign and axis say little."]}, "run_times": {"this_property": ["r²SCAN single point with electric field gradients, 2 runs (14 atoms): 16 s (240 k-points) and 35 s (528 k-points) on 16 vCPUs (AMD EPYC).", "r²SCAN single point (14 atoms, 240 k-points): 30 s on 16 vCPUs (AMD EPYC).", "Together these used 22 vCPU-minutes."]}}